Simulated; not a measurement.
{"formula": "CaMgGe2O6", "space_group": "C2/c", "property": "Seebeck coefficient against doping and temperature", "of": {"carriers": "holes"}, "method": {"name": "Boltzmann equation at a constant relaxation time, on HSE06's bands with spin–orbit coupling, as our own script fitted them to its levels and r²SCAN's", "program": "The DFT code and BoltzTraP2 26.3.1"}, "notes": ["BoltzTraP2 interpolated the bands from 196 k-points that symmetry leaves distinct, and misses further points near the edges by about 2 meV.", "Each mass is that of one parabolic band with as many holes and the same conductivity or Seebeck coefficient.", "The values without an axis are for grains of all orientations side by side. In so low a symmetry the axes are the conductivity's principal ones, which are found anew at each doping and temperature.", "While one sign of carrier conducts, the coefficient depends on how the relaxation time changes with energy, and not on its length. The second set of values has scattering in proportion to the density of states, which in doped crystals missed measurements by more, nearly always falling short, and sometimes had the wrong sign.", "Doping only moves the Fermi level in the static crystal's bands, which is crude at 10²¹ per cm³. Phonon drag and polarons are left out, and whether the crystal can be so doped or so heated isn't calculated.", "The remaining notes are on the crystal's structure and ground state.", "The gap in r²SCAN is typically 20 to 30% too narrow, by our tests."], "caution": "Some of these results are doubtful; see the notes after them.", "structure": {"cell": {"a": 10.124, "b": 8.95, "c": 5.432, "beta": 105.28}, "sites": [["Ca", "4e", 0, 0.1949, 0.25], ["Mg", "4e", 0, 0.5886, 0.25], ["Ge", "8f", 0.2156, 0.0991, 0.7727], ["O", "8f", 0.1081, 0.4089, 0.1333], ["O", "8f", 0.1355, 0.2633, 0.6591], ["O", "8f", 0.1411, 0.0286, 0.0144]], "relaxed_in": "r²SCAN", "starting_structure": "a calculated one from the Materials Cloud three-dimensional crystals database, as copied in the data set Massive Atomic Diversity"}, "values": {"net_doping_per_cm3": [1e+18, 1e+19, 1e+20, 1e+21], "seebeck_coefficient_microvolt_per_K": {"300 K": [673, 475, 281, 115], "600 K": [757, 559, 361, 170], "900 K": [800, 602, 404, 208]}, "seebeck_coefficient_with_scattering_by_density_of_states_microvolt_per_K": {"300 K": [608, 410, 217, 55], "600 K": [695, 497, 300, 114], "900 K": [746, 548, 350, 157]}, "seebeck_coefficient_by_axis_microvolt_per_K": {"best conducting": {"300 K": [682, 484, 290, 121], "600 K": [760, 562, 364, 170], "900 K": [796, 598, 400, 202]}, "second": {"300 K": [641, 442, 247, 117], "600 K": [767, 568, 371, 184], "900 K": [819, 621, 423, 230]}, "third": {"300 K": [671, 473, 279, 76], "600 K": [728, 530, 333, 150], "900 K": [797, 599, 402, 216]}}, "conductivity_over_relaxation_time_1e18_per_ohm_m_s": {"300 K": [0.0088, 0.088, 0.87, 8.0], "600 K": [0.0068, 0.068, 0.68, 6.0], "900 K": [0.0051, 0.051, 0.5, 4.6]}, "conductivity_over_relaxation_time_by_axis_1e18_per_ohm_m_s": {"best conducting": {"300 K": [0.018, 0.18, 1.8, 17], "600 K": [0.015, 0.15, 1.5, 13], "900 K": [0.011, 0.11, 1.1, 9.8]}, "second": {"300 K": [0.0047, 0.046, 0.45, 3.4], "600 K": [0.0031, 0.031, 0.31, 2.8], "900 K": [0.0025, 0.025, 0.24, 2.3]}, "third": {"300 K": [0.0039, 0.039, 0.39, 3.0], "600 K": [0.0027, 0.027, 0.27, 2.1], "900 K": [0.0019, 0.019, 0.18, 1.6]}}, "fermi_level_below_the_valence_band_top_eV": {"300 K": [-0.14, -0.08, -0.01, 0.08], "600 K": [-0.34, -0.22, -0.1, 0.04], "900 K": [-0.56, -0.39, -0.21, -0.02]}, "conductivity_mass_in_electron_masses": {"300 K": [3.2, 3.2, 3.2, 3.5], "600 K": [4.1, 4.1, 4.2, 4.7], "900 K": [5.5, 5.5, 5.6, 6.2]}, "seebeck_mass_in_electron_masses": {"300 K": [4.0, 4.0, 4.1, 4.3], "600 K": [3.8, 3.8, 3.8, 3.7], "900 K": [3.6, 3.6, 3.6, 3.4]}, "highest_power_factor_over_relaxation_time_1e10_W_per_m_K2_s": {"300 K": 11, "600 K": 18, "900 K": 20}, "doping_at_that_power_factor_per_cm3": {"300 K": 7e+20, "600 K": 9e+20, "900 K": 1e+21}, "seebeck_coefficient_at_that_power_factor_microvolt_per_K": {"300 K": 139, "600 K": 182, "900 K": 208}, "gap_of_these_bands_eV": 5.17}, "ground_state": {"method": "r²SCAN", "program": "dft", "energy_above_hull_meV_per_atom": 0, "magnetic_order": "none"}, "notes_on_the_results": {"notes": ["The bands are r²SCAN's, corrected by a fit to HSE06's own levels at 38 k-points. Near the edges the fit misses a point that is left out of it by about 3 meV, on average.", "The bands have a gap of 5.17 eV, against a gap of 4.06 eV in r²SCAN with spin–orbit coupling.", "Within 0.3 eV of their top, the valence bands have maxima at the zone-boundary point k = (1, 0, 0) (one valley), at a point near k = (0.43, 0, 0.04) (2 valleys, 0.19 eV lower) and at the zone-boundary point k = (0, 0, 0.5) (one valley, 0.30 eV lower). Here k is in the reciprocal axes of the conventional cell. Valleys with a barrier of under 15 meV between them count as one.", "The highest power factor is sought among the dopings of 10¹⁷ to 10²¹ per cm³ that give the coefficient the carriers' own sign, and leave the Fermi level within 0.5 eV of the gap. At 900 K it is still rising at one of those limits."], "on_the_method": {"known_error": "In our only tests with gaps over 1 eV in r²SCAN, on three oxides and TiCoSb, whose gaps reach 2.2 eV, it fell short of all 14 measured coefficients, typically by a third."}}, "run_times": {"this_property": ["r²SCAN+SOC single point with band energies, 5 runs (20 atoms, 48 k-points): from 16 s (bands at 8 k-points) to 49 s (bands at 68 k-points) on 16 vCPUs (AMD EPYC), summing to 2.9 min.", "Gaussian-process model of a hybrid's correction to the bands, 3 runs: 1 to 2 s each on 4 vCPUs (AMD EPYC), summing to 5 s.", "HSE06+SOC single point with band energies, 3 runs (20 atoms, 18 k-points, light settings): from 2.7 min to 3.1 min (both of those: bands at 9 k-points) on 16 vCPUs (AMD EPYC), summing to 8.8 min.", "BoltzTraP2, band interpolation and Boltzmann transport (20 atoms, 12 bands, 196 irreducible k-points): 5 s on 4 vCPUs (AMD EPYC).", "BoltzTraP2, band interpolation and search for valleys (20 atoms, 12 bands, 196 irreducible k-points): 3 s on 4 vCPUs (AMD EPYC).", "Together these used 3.1 vCPU-hours."]}}